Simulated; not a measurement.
{"formula": "Mg3Ga4Al7", "space_group": "C2/m", "property": "electric field gradients and quadrupole couplings", "method": {"name": "r²SCAN", "program": "dft", "known_error": "In our tests on 74 crystals, 83 quadrupole couplings of various elements lay typically 10% from the measured ones, and within 25% four times in five, though small ones can be far off."}, "notes": ["The gradients are for atoms at rest. Vzz is the tensor's principal value of largest size. A coupling is the size of eQVzz/h, for the isotope's tabulated quadrupole moment Q (Stone, IAEA, INDC(NDS)-0833, 2021). A site's number counts its element's sites in the structure's order."], "caution": "Some of these results are doubtful; see the notes after them.", "values": {"sites": {"Mg1": {"Vzz_1e21_V_per_m2": -1.46, "asymmetry": 0.03, "isotope": "25Mg", "quadrupole_coupling_size_MHz": 7.02, "highest_NQR_line_MHz": 2.11}, "Mg2": {"Vzz_1e21_V_per_m2": -0.3, "asymmetry": 0.04, "isotope": "25Mg", "quadrupole_coupling_size_MHz": 1.44, "highest_NQR_line_MHz": 0.431}, "Ga1": {"Vzz_1e21_V_per_m2": 1.47, "asymmetry": 0.54, "isotope": "69Ga", "quadrupole_coupling_size_MHz": 6.07, "highest_NQR_line_MHz": 3.18}, "Ga2": {"Vzz_1e21_V_per_m2": -3.78, "asymmetry": 0.57, "isotope": "69Ga", "quadrupole_coupling_size_MHz": 15.6, "highest_NQR_line_MHz": 8.22}, "Al1": {"Vzz_1e21_V_per_m2": -0.86, "asymmetry": 0.59, "Vzz_axis": "towards a neighbouring Ga", "isotope": "27Al", "quadrupole_coupling_size_MHz": 3.06, "highest_NQR_line_MHz": 0.868}, "Al2": {"Vzz_1e21_V_per_m2": 0.52, "asymmetry": 0.89, "Vzz_axis": "at 90° to its shortest bond (to Ga)", "isotope": "27Al", "quadrupole_coupling_size_MHz": 1.84, "highest_NQR_line_MHz": 0.494}, "Al3": {"Vzz_1e21_V_per_m2": -1.29, "asymmetry": 0.81, "Vzz_axis": "towards a neighbouring Ga", "isotope": "27Al", "quadrupole_coupling_size_MHz": 4.58, "highest_NQR_line_MHz": 1.25}, "Al4": {"Vzz_1e21_V_per_m2": 0.65, "asymmetry": 0.36, "Vzz_axis": "at 87° to its shortest bond (to Ga)", "isotope": "27Al", "quadrupole_coupling_size_MHz": 2.3, "highest_NQR_line_MHz": 0.672}}}, "structure": {"cell": {"a": 15.709, "b": 4.016, "c": 9.47, "beta": 121.56}, "sites": [["Mg", "2a", 0, 0, 0], ["Mg", "4i", 0.3244, 0, 0.3177], ["Ga", "4i", 0.1037, 0, 0.8254], ["Ga", "4i", 0.3335, 0, 0.7445], ["Al", "2c", 0, 0, 0.5], ["Al", "4i", 0.1703, 0, 0.4403], ["Al", "4i", 0.3031, 0, 0.9783], ["Al", "4i", 0.4761, 0, 0.6863]], "relaxed_in": "r²SCAN", "starting_structure": "a calculated one from the Alexandria database"}, "ground_state": {"method": "r²SCAN", "program": "dft", "energy_above_hull_meV_per_atom": 68, "magnetic_order": "none"}, "notes_on_the_results": {"notes": ["At Al4, a coarser mesh of k-points changes the gradient by 5%.", "By Löwdin's projections, Al1's p orbital along the axis of Vzz holds 0.75 electrons, and the two across it 0.77 each on average; Al3's p orbital along the axis of Vzz holds 0.83 electrons, and the two across it 0.69 each on average; Al4's p orbital along the axis of Vzz holds 0.78 electrons, and the two across it 0.71 each on average. These counts move charge from anions to cations, so they compare only between sites with like neighbours, and to about 0.03 electron. In our tests an imbalance of under 0.2 electron followed the gradient poorly.", "At Mg1, Mg2, Ga1 and Ga2, a coarser mesh of k-points may change the gradient by up to a quarter, or by 0.04 × 10²¹ V/m² where it is small.", "Where the asymmetry is near 1, Vzz's sign and axis say little."]}, "run_times": {"this_property": ["r²SCAN single point with electric field gradients, 2 runs (14 atoms): 13 s (400 k-points) and 19 s (756 k-points) on 16 vCPUs (AMD EPYC).", "r²SCAN single point (14 atoms, 400 k-points): 16 s on 16 vCPUs (AMD EPYC).", "Together these used 13 vCPU-minutes."]}}